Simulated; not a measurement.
{"formula": "C15H10O3", "space_group": "Cc", "property": "orbital make-up of the electronic states", "method": {"name": "r²SCAN+rVV10, with Löwdin's projections of the states", "program": "our DFT code", "known_error": "In our tests on 61 crystals, our DFT code and VASP agreed within 0.05 eV on a centre and 1 point on a share nine times in ten, but another choice of orbitals often changes a share by 10 to 60% of itself, and typically moves a centre by 0.1 eV, or by 0.3 for an early metal's d and 0.7 for a metal's p."}, "notes": ["Our DFT code projects the states on free atoms' orbitals, made orthogonal by Löwdin's method, and our own script averages over energy, so counts and shares are approximate.", "A shell's centre is the mean energy of the middle 80% of its filled states, over all its element's atoms, and its marks are the means around their 10% and 90% points. Its count includes its share of the bonds, so a formally empty shell has one too.", "Energies are from the valence-band top, and states are counted down to −12 eV. A shell may have gaps between its marks, so its centre is a mean and needn't be a level. Weight in a distant band can pull a mark far out, and the centre too.", "The shares of the highest filled and the lowest empty state are means over any states that are degenerate with them. Those within 0.3 eV can differ, since a flatter band nearby can outweigh that state.", "The rest of the states lies in shells that aren't named, such as most elements' outer s, or in no orbital, as between the atoms.", "The remaining notes are on the crystal's structure and ground state.", "In a crystal of molecules, the gap in r²SCAN+rVV10 was typically 35 to 45% narrower than by G₀W₀ in our tests."], "caution": "Some of these results are doubtful; see the notes after them.", "values": {"filled_shells": {"C 2p": {"electrons_per_atom": 2.7, "centre_eV": -5.24, "lower_mark_eV": -9.8, "upper_mark_eV": -1.3}, "H 1s": {"electrons_per_atom": 0.7, "centre_eV": -6.31, "lower_mark_eV": -10.1, "upper_mark_eV": -3.5}, "O 2p": {"electrons_per_atom": 4.4, "centre_eV": -4.59, "lower_mark_eV": -8.7, "upper_mark_eV": -1.0}}, "shares_within_0.3_eV_of_the_valence_band_top_percent": {"C 2p": 67, "O 2p": 32, "the rest": 1}, "shares_within_0.3_eV_of_the_conduction_band_bottom_percent": {"C 2p": 80, "O 2p": 17, "the rest": 3}, "shares_of_the_highest_filled_state_percent": {"C 2p": 67, "O 2p": 32, "the rest": 1}, "shares_of_the_lowest_empty_state_percent": {"C 2p": 81, "O 2p": 15, "the rest": 3}}, "structure": {"cell": {"a": 5.037, "b": 20.94, "c": 10.049, "beta": 96.19}, "sites": [["C", "4a", 0, 0.0146, 0], ["C", "4a", 0.0119, 0.4342, 0.2751], ["C", "4a", 0.0681, 0.3489, 0.8472], ["C", "4a", 0.1333, 0.2981, 0.7674], ["C", "4a", 0.1418, 0.3267, 0.3508], ["C", "4a", 0.15, 0.1217, 0.0605], ["C", "4a", 0.1576, 0.3763, 0.2639], ["C", "4a", 0.1708, 0.0128, 0.9005], ["C", "4a", 0.2266, 0.2156, 0.431], ["C", "4a", 0.2909, 0.2668, 0.3506], ["C", "4a", 0.3231, 0.1188, 0.9617], ["C", "4a", 0.3336, 0.065, 0.8802], ["C", "4a", 0.3649, 0.1583, 0.4295], ["C", "4a", 0.4981, 0.2594, 0.2696], ["C", "4a", 0.4881, 0.4299, 0.5787], ["H", "4a", 0.0637, 0.2207, 0.4919], ["H", "4a", 0.0569, 0.2011, 0.7098], ["H", "4a", 0.1738, 0.394, 0.847], ["H", "4a", 0.1473, 0.1644, 0.121], ["H", "4a", 0.1805, 0.0289, 0.3373], ["H", "4a", 0.2258, 0.4721, 0.0897], ["H", "4a", 0.3116, 0.1188, 0.4913], ["H", "4a", 0.2908, 0.3031, 0.7029], ["H", "4a", 0.2874, 0.3727, 0.1853], ["H", "4a", 0.3495, 0.4287, 0.6541], ["O", "4a", 0.0311, 0.4813, 0.2], ["O", "4a", 0.3493, 0.4634, 0.0188], ["O", "4a", 0.4797, 0.1712, 0.9484]], "relaxed_in": "r²SCAN+rVV10", "starting_structure": "a measured one from the Crystallography Open Database"}, "ground_state": {"method": "r²SCAN+rVV10", "program": "our DFT code", "energy_above_hull_meV_per_atom": 215, "magnetic_order": "none"}, "notes_on_the_results": {"notes": ["What a shell has below the lowest energy that is counted, as in the 2s bands of N, O and F, is left out, so its count can be short. That limit may run through a band here, so the marks and centres of H 1s may depend on it.", "The remaining notes are on the crystal's structure and ground state.", "Its volume ends 7% smaller than in the measured structure from which it began. The calculation leaves out thermal and zero-point expansion."]}, "run_times": {"this_property": ["Our DFT code, r²SCAN+rVV10 single point with density of states (56 atoms, 75 k-points, 864-point k-mesh for the density of states): 4.8 min on 16 vCPUs (AMD EPYC)."]}}